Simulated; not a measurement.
{"formula": "Na5BiTe4", "space_group": "Immm", "property": "effective masses", "method": {"name": "r²SCAN+rVV10 without spin–orbit coupling or phonons, as the bare bands' conductivity masses, averaged over each edge's carriers at 300 K", "program": "The DFT code and BoltzTraP2 26.3.1", "known_error": "Without spin–orbit coupling, masses in compounds of Tl, Pb, Bi, Po or At can be far off, and in our tests on two lead chalcogenides were about four times the measured ones or more."}, "notes": ["A carrier's mass is the harmonic mean over directions.", "The distance to the next band is the least at one k-point, among the states within 0.1 eV of the edge.", "Spin–orbit coupling on its heavy atoms can change the masses markedly.", "Values are capped at 50 mₑ. A heavier mass is only rough, and the interpolation's noise can make it far too light.", "Coordinates of k are in the reciprocal axes of the conventional cell.", "The remaining notes are on the crystal's structure and ground state.", "Without spin–orbit coupling, the gap in r²SCAN+rVV10 of a compound of Pb, Bi or Po can be far wider than the real one, as it is in PbTe and Bi₂Te₃.", "With spin–orbit coupling a gap in r²SCAN+rVV10 is usually too narrow, so it needn't be nearer the real one than the gap without."], "structure": {"cell": {"a": 4.723, "b": 8.498, "c": 16.801}, "sites": [["Na", "2a", 0, 0, 0], ["Na", "8l", 0, 0.2271, 0.3226], ["Bi", "2d", 0.5, 0, 0.5], ["Te", "4h", 0, 0.2536, 0.5], ["Te", "4j", 0.5, 0, 0.3056]], "relaxed_in": "r²SCAN+rVV10", "starting_structure": "a calculated one from the Alexandria database"}, "values": {"electron_mass_mₑ": 0.28, "electron_masses_by_direction_mₑ": {"along a": 0.13, "along b": 0.36, "along c": 28}, "electron_density_of_states_mass_mₑ": 0.89, "effective_density_of_conduction_states_at_300_K_per_cm3": 2.1e+19, "conduction_bottom_at": "zone-boundary point k = (0, 0.5, 0.5)", "distance_to_the_next_conduction_band_eV": 0.81, "hole_mass_mₑ": 0.4, "hole_masses_by_direction_mₑ": {"along b": 0.16, "along a": 1.0, "along c": "over 50"}, "hole_density_of_states_mass_mₑ": 1.6, "effective_density_of_valence_states_at_300_K_per_cm3": 5e+19, "valence_top_at": "zone-boundary point k = (0.5, 0, 0.5)", "distance_to_the_next_valence_band_eV": 0.52}, "ground_state": {"method": "r²SCAN+rVV10", "program": "dft", "energy_above_hull_meV_per_atom": 82, "magnetic_order": "none"}, "notes_on_the_results": {"notes": ["Holes, whose edge lies at the zone-boundary point k = (0.5, 0, 0.5): 0.16 mₑ along b, 1.02 along a and over 5600 along c, with a harmonic mean of 0.40. Their density-of-states mass, with all bands and valleys, is 1.58 mₑ. At the edge's own wavevector, the next band lies 0.63 eV lower. Among the states within 0.1 eV of the edge, that vertical distance falls to about 0.52 eV."]}, "run_times": {"this_property": ["r²SCAN+rVV10 single point with band energies, 2 runs (10 atoms, 45 k-points): 14 s (bands at 1 k-point) and 36 s (bands at 34 k-points) on 4 vCPUs (Intel Xeon).", "r²SCAN+rVV10 single point with band energies, 5 runs (10 atoms, 45 k-points): from 12 s (bands at 259 k-points) to 24 s (bands at 320 k-points) on 16 vCPUs (Intel Xeon), summing to 84 s.", "BoltzTraP2, band interpolation and Boltzmann transport (10 atoms, 4 bands, 707 irreducible k-points): 13 s on 4 vCPUs (Intel Xeon).", "Together these used 27 vCPU-minutes."]}}